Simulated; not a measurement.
{"formula": "HfIrSb", "space_group": "F-43m", "property": "surface energy and band edges", "of": {"face": "(1 0 0)", "terminations": ["HfSb, with Ir at 1.57 Å beneath it as cut", "Ir, with HfSb at 1.58 Å beneath it as cut"]}, "method": {"name": "r²SCAN on a slab, with HSE06 for the band edges that are marked so", "program": "dft", "known_error": "We haven't tested such a face's values against measurement."}, "notes": ["The surface stress is rough: in our test on one face of a metal, it went from 0.8 to 1.9 N/m with the mesh and the thickness.", "The cut breaks 10.1 Hf–Ir (2.73 Å), 10.1 Hf–Sb (3.15 Å) and 10.1 Ir–Sb (2.73 Å) bonds per nm², for the two new faces together.", "The slab's two sides differ, so its energy and stress are their means, and any pair of numbers is in the order of the terminations.", "The slab is bare and stoichiometric. A learned potential (PET-OMat) chose its cut and starting positions, from which r²SCAN relaxed it, with its middle held. A reconstruction may have been missed.", "The remaining notes are on the crystal's structure and ground state.", "The gap in r²SCAN is typically 20 to 30% too narrow, by our tests.", "With spin–orbit coupling a gap in r²SCAN is usually too narrow, so it needn't be nearer the real one than the gap without."], "caution": "Some of these results are doubtful; see the notes after them.", "values": {"mean_surface_energy_J_per_m2": 2.19, "ionisation_energy_eV": null, "electron_affinity_eV": null, "mean_tensile_surface_stress_averaged_over_directions_N_per_m": 1.6, "outer_atoms_move_out_from_slab_middle_A": [{"Hf": -0.12, "Sb": 0.18}, {"Ir": -0.26}]}, "structure": {"cell": {"a": 6.299}, "sites": [["Hf", "4a", 0, 0, 0], ["Ir", "4c", 0.25, 0.25, 0.25], ["Sb", "4b", 0.5, 0.5, 0.5]], "relaxed_in": "r²SCAN", "starting_structure": "a calculated one from the Open Quantum Materials Database", "slab": {"atoms": 21, "thickness_A": 22.0, "surface_cell": {"a": 4.45, "b": 4.45, "gamma": 90.0}}}, "ground_state": {"method": "r²SCAN", "program": "dft", "energy_above_hull_meV_per_atom": 0, "magnetic_order": "none"}, "notes_on_the_results": {"notes": ["Once relaxed, the slab seems to have an electric field inside, which tilts its levels from one face to the other. So its levels are unreliable, and aren't given as values.", "The slab has no gap, because its faces have states of their own or charge passes between them. Moments or a larger reconstruction could open a gap and lower the energy.", "The values leave out spin–orbit coupling, which takes the crystal's gap from 1.32 to 1.17 eV, and can move both band edges.", "Another cut of this face gives 2.03 J/m²."]}, "run_times": {"this_property": ["The learned potential PET-OMat, first guess at the structure, which DFT may not use (3 atoms): 8 s on 4 vCPUs (AMD EPYC).", "The learned potential PET-OMat, screening and relaxations of candidate slabs, 4 runs (at most 128 atoms): from 20 s (1 face) to 78 s (7 faces) on 16 vCPUs, summing to 2.7 min.", "r²SCAN relaxation in a fixed cell, 10 runs (cell with vacuum): from 15 s (21 atoms, 12 k-points, 5 steps) to 3.0 min (42 atoms, 36 k-points, 5 steps) on 16 vCPUs (AMD EPYC), summing to 10 min.", "r²SCAN relaxation in a fixed cell (15 atoms, 16 k-points, cell with vacuum, 5 steps): 44 s on 4 vCPUs (AMD EPYC).", "r²SCAN single point, 14 runs: from 7 s (3 atoms, 175 k-points) to 97 s (3 atoms, 3,510 k-points) on 4 vCPUs (AMD EPYC), summing to 9.1 min.", "r²SCAN single point, 12 runs (cell with vacuum): from 22 s (18 atoms, 169 k-points) to 3.5 min (42 atoms, 78 k-points) on 16 vCPUs, summing to 17 min.", "r²SCAN single point with band energies, 2 runs (cell with vacuum): 67 s (30 atoms, 35 k-points, bands at 26 k-points) and 3.4 min (42 atoms, 81 k-points, bands at 16 k-points) on 16 vCPUs (Intel Xeon).", "r²SCAN single point with band energies, 2 runs (3 atoms, bands at 1 k-point): 3 s (5×5×5 k-mesh) and 4 s (6×6×6 k-mesh) on 4 vCPUs (AMD EPYC).", "HSE06 single point with band energies (3 atoms, 6×6×6 k-mesh, bands at 3 k-points): 16 s on 16 vCPUs (AMD EPYC).", "HSE06 single point, 4 runs (cell with vacuum): from 70 s (15 atoms, 25 k-points) to 4.3 min (30 atoms, 16 k-points) on 16 vCPUs (AMD EPYC), summing to 11 min.", "Together these used 13 vCPU-hours.", "These runs were for 5 cuts of its faces together."]}}